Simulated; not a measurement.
{"formula": "SrPtIn", "space_group": "P-62m", "property": "optical response and colour of a metal", "method": {"name": "r²SCAN", "program": "dft", "known_error": "In our tests on 21 metals, its reflectance near 633 nm missed the measured one by 4 percentage points in the median, but by 19 to 28 in copper, TiN and AuAl₂, and in an earlier test by 38 in VN."}, "notes": ["The spectrum is that of independent particles, without local fields or spin–orbit coupling. The free electrons' damping isn't calculated, but taken as 0.1 eV. The transitions between bands are smeared by 0.1 eV, and their lifetimes, which would smooth peaks and dips, are left out.", "A reflectance is a flat surface's at normal incidence, and the colour is that of its mirror reflection in daylight. They and ε are means over polarisations. The film is free-standing and has that mean ε, and the sunlight is AM1.5G. The sphere is far smaller than the wavelength, and a value for a range is a mean over photon energy. The dip is the lowest clear local minimum from 390 to 750 nm, and its place is only rough.", "The lowest plasmon is taken as the first energy at which ε₁ rises through zero with an ε₂ under 2, or under 5 if that zero is sharp. The strongest peak of energy loss can lie far higher. Over 8 eV ε₁ often grazes zero, so the plasmon can be many eV wide, and another zero could have counted. Its energy hasn't been tested against measurement."], "caution": "The crystal's structure or ground state is in some doubt; see the notes after the results.", "values": {"unscreened_plasma_energy_of_free_electrons_eV": 3.66, "least_unscreened_plasma_energy_over_polarisations_eV": 3.47, "polarisation_of_plasmon_and_onset": "along c", "lowest_plasmon_eV": 11.55, "interband_onset_eV": null, "reflectance_percent": {"450 nm": 38, "550 nm": 54, "633 nm": 57, "650 nm": 58}, "permittivity_at_633_nm": {"ε1": -7.2, "ε2": 15}, "dip_in_reflectance": {"wavelength_nm": 450, "reflectance_percent": 38}, "interband_ε2": {"0.5 eV": 74, "0.75 eV": 51, "1 eV": 28, "1.25 eV": 19, "1.5 eV": 19, "2 eV": 14, "3 eV": 10, "5 eV": 4.8}, "plasmonic_quality_−ε1/ε2_at_633_nm": 0.49, "colour_CIELAB": {"L*": 79, "a*": -4, "b*": 14, "C*": 14}, "sunlight_absorbed_by_an_opaque_piece_percent": 41, "daylight_through_a_10_nm_film_percent": 36, "width_of_hyperbolic_range_eV": 0.0, "absorption_of_a_small_sphere_in_water_um2_per_um3": {"400 to 700 nm": 23, "700 to 1350 nm": 6.7}, "mean_interband_ε2_from_800_to_2500_nm": 35}, "structure": {"cell": {"a": 7.678, "c": 4.305}, "sites": [["Sr", "3f", 0.4126, 0, 0], ["Pt", "1a", 0, 0, 0], ["Pt", "2d", "1/3", "2/3", 0.5], ["In", "3g", 0.7532, 0, 0.5]], "relaxed_in": "r²SCAN", "starting_structure": "a calculated one from the Alexandria database"}, "ground_state": {"method": "r²SCAN", "program": "dft", "energy_above_hull_meV_per_atom": 28, "magnetic_order": "none"}, "notes_on_the_results": {"notes": ["The free electrons' plasma energy is 3.66 eV (3.5 across c and 4.0 along c). The plasmon is given for light polarised along c, where the crystal conducts best. That polarisation's ε₁ first rises through zero at 1.98 eV, but with an ε₂ of 8.4 that is too damped to count as a plasmon. The lowest zero that is sharp, or has little loss, is the plasmon at 11.55 eV.", "Up to 8 eV, the mean ε₂ of the transitions between bands has a local peak of 11 at 3.3 eV. For light polarised along c, the ε₂ of the transitions between bands is already over 1 at 0.3 eV, the lowest energy that is looked at, so no onset is given. A clear window, in which it stays under 1 just above the plasmon, is looked for only where the plasmon lies under 5 eV.", "At 633 nm, by axis, ε is −11 + 18i across c and −0.42 + 8.3i along c. Depending on the polarisation, it reflects 66% across c and 40% along c, a contrast of 26 points.", "Between 0.5 and 5 eV, a small sphere of it in water absorbs with its most prominent peak at 2.60 eV, where its cross-section for each volume is 37 μm² per μm³ and ε is −3.5 + 6.4i for the polarisation that absorbs most. By 5 eV that cross-section has risen further, to 101. The sphere's plasmon needs ε₁ near −3.5 and a small ε₂.", "From 1.99 eV to 3.29 eV, ε₁ is negative for one polarisation and positive for another, and that is the widest of several such stretches. But to count as hyperbolic it has to be larger in size than ε₂ in both, and no such range is 0.05 eV wide. Within that stretch it comes nearest at 2.65 eV, where ε is −2.3 + 6.5i across c and 3.0 + 7.9i along c.", "The remaining notes are on the crystal's structure and ground state.", "The crystal lies 28 meV per atom above another structure of this formula, one from the Materials Project in space group Pnma."]}, "run_times": {"this_property": ["r²SCAN single point with independent-particle optics (9 atoms, 360 k-points, 155 bands, k·p interpolation between the k-points): 3.4 min on 4 vCPUs (Intel Xeon)."]}}